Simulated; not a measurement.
{"formula": "Hf2CrPd", "space_group": "P4/mmm", "property": "electric field gradients and quadrupole couplings", "method": {"name": "r²SCAN", "program": "our DFT code", "known_error": "In our tests on 74 crystals, none a known magnet or with a U, 83 quadrupole couplings lay typically 10% from the measured ones, but small ones can be far off, and in four salts with nearly degenerate d orbitals Fe's Mössbauer splittings were mostly 1.6 to 3 times too large."}, "notes": ["The gradients are for atoms at rest. Vzz is the tensor's principal value of largest size. A coupling is the size of eQVzz/h, for the isotope's tabulated quadrupole moment Q (Stone, IAEA, INDC(NDS)-0833, 2021).", "Spin–orbit coupling is left out, which can move the gradients at and beside Hf. In our tests it moved some heavy elements' by next to nothing, and Bi's in Bi₂Se₃ by over half.", "The gradient at Pd is what is left of large parts that cancel. In our repeats of gradients over 0.3 × 10²¹ V/m² that passed our other checks, our DFT code's and VASP's sizes differed by over a quarter at 3 of 36 sites of Pd and 12 of 55 of Pt.", "The gradients are those of the magnetic state, whose order, uneven filling of the orbitals or slight distortion can give a site a gradient or an asymmetry that the structure's symmetry forbids. Where it makes a site's atoms differ, the largest is given. An NQR line leaves out the hyperfine field of that order, which would split it.", "The remaining notes are on the crystal's structure and ground state.", "r²SCAN puts the magnetic metals Cr, Fe and Co too low in energy beside many of their compounds, so one that has been made can seem unstable, most of all where that element is among its competing phases.", "r²SCAN can give a metal moments that are too large, or that the real one lacks, and can choose the wrong order."], "caution": "Some of these results are doubtful; see the notes after them.", "values": {"sites": {"Hf": {"Vzz_1e21_V_per_m2": 0.47, "asymmetry": 0.0, "isotope": "177Hf", "quadrupole_coupling_size_MHz": 38.2, "highest_NQR_line_MHz": 8.19}, "Cr": {"Vzz_1e21_V_per_m2": 3.05, "asymmetry": 0.0, "Vzz_axis": "along c", "isotope": "53Cr", "quadrupole_coupling_size_MHz": 11.1, "highest_NQR_line_MHz": 5.54}, "Pd": {"Vzz_1e21_V_per_m2": -7.97, "asymmetry": 0.0, "isotope": "105Pd", "quadrupole_coupling_size_MHz": 127, "highest_NQR_line_MHz": 38.2}}}, "structure": {"cell": {"a": 3.216, "c": 6.716}, "sites": [["Hf", "2g", 0, 0, 0.2394], ["Cr", "1c", 0.5, 0.5, 0], ["Pd", "1d", 0.5, 0.5, 0.5]], "relaxed_in": "r²SCAN", "starting_structure": "a calculated one from the Alexandria database"}, "ground_state": {"method": "r²SCAN", "program": "our DFT code", "energy_above_hull_meV_per_atom": 97, "magnetic_order": "ferromagnetic"}, "repeats": [{"of": "a calculation of field gradients", "report": ["Electric field gradients at Cr, by VASP in r²SCAN, for the crystal at rest. Vzz is the tensor's principal value of largest size, in 10²¹ V/m², and η its asymmetry. C_Q is the size of eQVzz/h, for ⁵³Cr, which has spin 3/2 and Q = −150 mb. Every atom is held where it was in our DFT code's calculation of the field gradients.", "Cr: Vzz = +3.15 along c and η = 0, so ⁵³Cr has C_Q = 11.4 MHz and its NQR line at 5.71 MHz.", "Vzz at other sites: Hf +0.43, Pd −7.95.", "Spin–orbit coupling is left out, which can move the gradients at and beside Hf.", "In our tests in r²SCAN, gradients of over 10²¹ V/m² differed between the two codes by 2.5% in the median, and by 14% or more at one site in ten.", "The number of sites follows from the structure, which the repeat holds, so it isn't checked."]}], "notes_on_the_results": {"notes": ["By Löwdin's projections, Cr's d orbitals hold 5.21 electrons, and dxy + dx²−y² − (dxz + dyz)/2 − dz² is −0.12, with z along the axis of Vzz. These counts move charge from anions to cations, so they compare only between sites with like neighbours, and to about 0.03 electron. A positive imbalance makes Vzz more positive, but uneven p orbitals, which aren't counted, often outweigh it.", "At Hf and Pd, a coarser mesh of k-points may change the gradient by up to a quarter, or by 0.04 × 10²¹ V/m² where it is small."]}, "run_times": {"this_property": ["Our DFT code, r²SCAN single point with electric field gradients, 2 runs (4 atoms, spin-polarised): 47 s (5,776 k-points) and 1.7 min (14,256 k-points) on 16 vCPUs (AMD EPYC).", "Our DFT code, r²SCAN single point (4 atoms, 3,072 k-points, spin-polarised): 1.8 min on 4 vCPUs (AMD EPYC).", "Together these used 46 vCPU-minutes."]}}